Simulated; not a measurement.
{"formula": "NaUI4Cl2", "space_group": "C2", "property": "lattice thermal conductivity", "of": {"temperature_K": 600}, "method": {"name": "the phonons' Boltzmann equation with three-phonon, four-phonon and isotope scattering but none by spins, and wave-like tunnelling between branches, on forces from r²SCAN+U", "program": "The DFT code, phono3py 4.13 and FourPhonon 1.3, with our own scripts for the force constants", "known_error": "In our tests near 300 K, some in PBEsol, crystals that were too anharmonic for this method or had imaginary modes came out at 0.3 to 4 times the measured value."}, "notes": ["I and Cl are ordered here on sites with like surroundings, over which a real sample may mix them at random. The conductivity is the ordered model's. Scattering by disorder is left out, so the disordered alloy's may be several times lower, above all where it mixes unlike masses.", "The forces are those of the antiferromagnetic state that was calculated, at 0 K. Heat that the spins carry is left out, and so is their scattering of phonons. That scattering would lower the lattice's part, above all where the spins are disordered. In our test at 300 K, MnF₂, MnO and MnTe, and NiO and Fe₂O₃ with a U, came out at 0.7 to 1.4 times their measured conductivities, but Cr₂O₃ at 3.4 times.", "An element's sites are numbered in the order in which the structure lists them.", "Wavevectors q are in the reciprocal axes of the conventional cell. After ≡ comes the shortest equivalent one.", "The vibrations are calculated without spin–orbit coupling, which can shift them with such heavy atoms.", "The remaining notes are on the crystal's structure and ground state.", "The ground state's moments on uranium are the spins alone, without the orbital moments that spin–orbit coupling brings. The real moments on uranium, and their order, may be quite different, or they may vanish.", "In our tests on UO₂, CeO₂ and CeF₃, the gap in r²SCAN+U was about 1 to 3 eV too narrow (against the measured gaps in Chen and Kaltsoyannis, J. Phys. Chem. C 126, 11426, 2022; Lukens et al., Chemical Science, 2023; and Itoh et al., Journal of Luminescence, 2009).", "With spin–orbit coupling a gap in r²SCAN+U is usually too narrow, so it needn't be nearer the real one than the gap without.", "r²SCAN+U can choose the wrong magnetic order, or give one to a crystal that really has none."], "caution": "Some of these results are doubtful; see the notes after them.", "structure": {"cell": {"a": 7.584, "b": 12.308, "c": 7.458, "beta": 112.79}, "sites": [["Na", "2a", 0, 0, 0], ["U", "2b", 0, 0.217, 0.5], ["I", "4c", 0.2353, 0.209, 0.268], ["I", "4c", 0.2495, 0.0464, 0.7497], ["Cl", "4c", 0.2162, 0.3611, 0.721]], "relaxed_in": "r²SCAN+U (U = 1 eV on uranium)", "starting_structure": "a calculated one, made by putting other elements into a structure from the Materials Project or the Crystallography Open Database and relaxing it with the learned potential PET-OMat"}, "values": {"conductivity_W_per_m_K": null}, "ground_state": {"method": "r²SCAN+U", "program": "dft", "energy_above_hull_meV_per_atom": 56, "magnetic_order": "antiferromagnetic"}, "notes_on_the_results": {"notes": ["The conductivity isn't settled, since in displacements as large as thermal motion's at 600 K the cubic forces are 33.8% of the harmonic ones, and we trust force constants of the lattice at rest only up to 30%. The fitted force constants give no imaginary phonon.", "Its phonons' widths are on average 38.8% of their frequencies, counting none as over 100%, where we trust this perturbation theory only up to 8%. Without four-phonon scattering, whose calculated rates are unsure once they are so high, the mean width would be 12.4%. The solution itself came to 0.17 W/(m K), as a mean over directions. That and the figures below may be far off, and count as no values. In our tests, crystals that were too anharmonic mostly came out at 0.4 to 0.9 times their measured conductivities, but CuI at 4 times. The force constants were fitted to the forces in 84 randomly displaced supercells, without the long-range forces of Born charges, which couldn't be calculated.", "By direction, the solution came to 0.16 W/(m K) along a, 0.16 along b and 0.19 along c, and its principal values are 0.16, 0.16 and 0.20. The lowest lies 2° from a.", "The heat capacity is 1.03 MJ/(m³ K). In displacements as large as classical thermal motion's, the cubic forces are 34% of the harmonic ones. The strongest bonds set that figure, which says little of a loosely held atom. Over all the modes, most of which carry little heat, the phonons' widths are on average 38.8% of their frequencies, and would be 12.4% without four-phonon scattering. Four-phonon collisions make 43% of the scattering of those that carry the heat.", "Half of the heat is carried by phonons below 15 cm⁻¹, and nine tenths below 53, in a spectrum that reaches 303 and whose widest gap runs from 173 to 275. Half is carried by free paths of over 1.9 nm, in modes that hold 1.2% of the heat capacity. Half is carried by phonons that are faster than 0.90 km/s, and half by those that live longer than 1.9 ps. These medians follow whichever modes still carry the heat, so more scattering can raise them.", "By frequency, in steps of 10 cm⁻¹ from zero, the shares of the heat are 28, 40, 14, 5, 2, 4, 2 and 0%, with 5% above 80. By branch, counted from the lowest at each wavevector, the first 6 carry 22, 27, 29, 5, 1 and 3%, and the other 18 together 12%.", "These are the 8 modes with the largest shares of the heat on this mesh of 1,386 wavevectors, each with its number of equivalent wavevectors, its frequency, speed and lifetime, and their joint share: branch 3 at q = (0, 0, 1/11), ×2, 9 cm⁻¹, 2.0 km/s, 12 ps, 3.3%; branch 3 at q = (0, 1/7, 0), ×2, 8 cm⁻¹, 2.0 km/s, 8.2 ps, 2.1%; branch 3 at q = (1/9, 1/7, −1/11), ×4, 10 cm⁻¹, 1.6 km/s, 5.2 ps, 1.6%; branch 3 at q = (0, 1/7, 1/11), ×4, 11 cm⁻¹, 1.7 km/s, 4.5 ps, 1.6%; branch 3 at q = (1/9, 0, −1/11), ×2, 8 cm⁻¹, 1.6 km/s, 7.9 ps, 1.6%; branch 2 at q = (1/9, 0, −1/11), ×2, 5 cm⁻¹, 1.1 km/s, 15 ps, 1.5%; branch 2 at q = (0, 1/7, 1/11), ×4, 7 cm⁻¹, 1.1 km/s, 9.6 ps, 1.5%; branch 3 at q = (1/9, 0, 0), ×2, 10 cm⁻¹, 1.9 km/s, 4.8 ps, 1.4%. The modes nearest Γ also stand for the longer waves that the mesh misses, so their shares, and those of the lowest frequencies, depend on the mesh. The four-phonon rates are sampled at random, so the lifetime and share of a mode that is scattered mostly that way can be far off.", "It would be 30% higher without four-phonon scattering, the same with one isotope of each element, and the same by relaxation times, which treat every collision as resisting the flow. Tunnelling between modes gives 73% of it, or 0.13 W/(m K), which is left out of the shares of the heat above. Our own correction for the longest sound waves, which phono3py's mesh samples poorly, gives 3% of the conductivity. In grains of 100 nm, whose walls scatter every phonon, it is 0.17 W/(m K), or 100% as much. That includes 0.13 W/(m K) of tunnelling, which was calculated again with the walls' scattering added to the modes' widths. Of the heat in those grains, tunnelling aside, half is carried below 16 cm⁻¹ and nine tenths below 53, and the lowest three branches carry 78%. With tunnelling, the conductivity within such a grain is 0.16 W/(m K) along a, 0.16 along b and 0.19 along c. Tunnelling isn't calculated again for the mean values without four-phonon scattering and with one isotope of each element, but is held at 0.13 W/(m K).", "By the fitted force constants, the lowest optical mode at Γ is 22 cm⁻¹, with 76% of its kinetic energy on I (63% on I2 and 13% on I1) and 20% on Cl; and the lowest mode of the waves that double the cell, at the zone-boundary point q = (1, 0, 0) ≡ (0, 1, 0), is 8 cm⁻¹, with 82% of its kinetic energy on I (64% on I2 and 18% on I1) and 13% on Cl. Under 40 cm⁻¹ the fit can be off by tens of cm⁻¹, and can hide a weak instability. A mode can be low because its atoms are heavy, so these shares needn't show which atom is held most loosely.", "At 600 K its phonons are strongly damped. Heat then also shifts their frequencies, which is left out, and can change the value by a third or more.", "In its harmonic spectrum, by frozen waves, a mode at Γ or on the zone's boundary is too soft, beside the calculation's noise, to be sure of its frequency or that it's real.", "The remaining notes are on the crystal's structure and ground state.", "The spins lie 7.2 Å or more apart and hardly couple, so they would be paramagnetic at all but the lowest temperatures."]}, "run_times": {"this_property": ["Drawing of randomly displaced supercells: 1 s on 4 vCPUs (AMD EPYC).", "r²SCAN+U single point, 88 runs (spin-polarised): from 3.7 min (48 atoms, 4 k-points) to 1.8 h (80 atoms, 4 k-points) on 16 vCPUs, summing to 27 h.", "r²SCAN+U single point, 2 runs (80 atoms, 2×2×2 k-mesh, spin-polarised): 26 to 33 min each on 32 vCPUs (Intel Xeon).", "PBEsol+U single point, 4 runs (16 atoms, spin-polarised): from 39 s (8 k-points, light settings) to 3.9 min (16 k-points) on 4 vCPUs (Intel Xeon), summing to 7.0 min.", "PBEsol+U single point (16 atoms, 8 k-points, spin-polarised, light settings): 2.0 min on 16 vCPUs (Intel Xeon).", "PBEsol+U search for the lowest filling of the orbitals, 2 runs (16 atoms, 4 k-points, spin-polarised, light settings): 3.8 to 5.8 min each on 4 vCPUs (Intel Xeon).", "PBEsol+U relaxation, with its SCF unconverged, 2 runs (16 atoms, spin-polarised): 11 min (64 k-points, 1 step) and 20 min (30 k-points, 10 steps) on 16 vCPUs (Intel Xeon).", "PBEsol+U relaxation, 3 runs (16 atoms, spin-polarised): from 21 min (64 k-points, 6 steps) to 55 min (30 k-points, 21 steps) on 16 vCPUs (Intel Xeon), summing to 2.1 h.", "PBEsol+U single point with band energies (16 atoms, 160 k-points, bands at 129 k-points, spin-polarised): 7.6 min on 16 vCPUs (Intel Xeon).", "phono3py and FourPhonon, phonon Boltzmann transport with three-phonon scattering and randomly sampled four-phonon processes, after a fit of force constants to given forces (8 atoms, 1,386 three-phonon q-points): 7.0 min on 16 vCPUs (AMD EPYC).", "Together these used 509 vCPU-hours."]}}